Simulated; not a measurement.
{"layers_of": "CHC", "formula": "C2H", "series": "Only the coverage changes.", "face": "D0₂₃-ZrAl₃(110)", "about": "Part of a network of reactions for the thermal atomic layer deposition of ZrAl3 on itself. The slab was cut from the crystal at rev-vdW-DF2's lattice (a = 4.007, c = 17.296 Å), and is 8.6 Å thick, with its lowest 57% of atoms held and Al outermost. In rev-vdW-DF2 it had the lowest surface energy of 26 endings of 5 low-index faces that aren't polar, each in its smallest cell, at chemical potentials midway between those of the film's equilibria with its two neighbouring solids. In rev-vdW-DF2's tests of this slab with Cl, CO and an adatom, a finer k-mesh than the energies' moved an energy of adsorption by up to 0.03 eV (1.9%), a wider cell (where the site was the same) by 0.01 eV (0.7%), and more held layers by 0.05 eV (3.6%), where the percentages are of those energies' mean size. The film is taken to be this form of the crystal, though it may grow in another, or be amorphous.", "method": "Plane-wave PAW DFT in our DFT code. rev-vdW-DF2 made the structures and vibrations, from starts that learned potentials proposed, and r²SCAN+rVV10, optB88-vdW and RPBE are single points on those structures. optB88-vdW is close kin to rev-vdW-DF2, so their agreement shows little. RPBE has no dispersion, so it binds large fragments too weakly, to the slab and to each other. A star marks what is adsorbed. Energies are electronic, with no zero-point energy unless they say so. PET-MAD ran with D3 dispersion. The slab is Al66Zr18, with its lowest 48 atoms held, in a cell of 1.47 nm² by 27.5 Å, with a dipole correction. Its k-mesh is 2×2 shifted for structures and 3×3 shifted for energies, which are extrapolated from a Gaussian smearing of 0.2 eV. Each energy had a search for lower electronic states. rev-vdW-DF2's also tested for a magnet, and the other methods have spin only where it found one. Each layer is the lowest that was found with every copy whole and touching the slab, and with no atom of the slab over about 1.8 Å from its site. It has to repeat with the cell, so an order that doesn't fit is missed. Copies may not come within bonding distance, of about 1.25 single bonds, except by metal, Si or B atoms, or as bare P. Nothing here tests a layer against breaking up, or against a compound of the film.", "known_errors": ["Against 9 binding energies of H, O and small molecules on Ru, Rh and Ir, derived from measurements, the mean absolute error was 0.33 eV (29% of the mean size) in rev-vdW-DF2, 0.49 (43%) in r²SCAN+rVV10, 0.33 (29%) in optB88-vdW and 0.29 (25%) in RPBE. In rev-vdW-DF2, all of them were too strong. RPBE's error is mostly that of NH₃ and two alkanes, which it binds too weakly or not at all. In rev-vdW-DF2, 7 differences between them of over 0.2 eV (0.61 on average) were 25% off, and 100% had the right sign. So rev-vdW-DF2 missed our pass mark (0.2 eV and 25%, with differences under 50% off and 85% right in sign). Trends between faces are barely tested. No measured case had a halogen, a precursor or a large ligand, or was on Mo or a compound.", "Against the 7 densest layers seen in vacuum on Ru and Rh, the mean absolute error was 0.10 of a layer (17% of the mean size) in rev-vdW-DF2, 0.14 (23%) in r²SCAN+rVV10, 0.10 (17%) in optB88-vdW and 0.08 (14%) in RPBE. Ours end where one more molecule binds by under 30 kT, partly at assumed temperatures, and Cl's and Br's were 56% and 31% too dense in rev-vdW-DF2, though slow sticking may limit the measured ones. Against 2 measured falls of binding with coverage on Ru, the mean absolute error was 0.18 eV (41% of the mean size) in rev-vdW-DF2, 0.15 (34%) in r²SCAN+rVV10, 0.18 (40%) in optB88-vdW and 0.07 (16%) in RPBE. So rev-vdW-DF2 met our pass mark (20% in the layers, and 0.2 eV and 50% in the falls). No measured case was of a large ligand, or on Mo or a compound.", "For 42 random fragments and faces, a search twice as long from another seed differed by 0.010 eV a copy on average over 216 counts (4% of their mean change with coverage), and 0.24 at worst, where no atom of the slab had moved by over 0.8 Å. Where one had, it was 0.037 eV a copy on average over 69 counts (11% of their mean change with coverage), and 0.23 at worst.", "In 54 random cases with no spin in the narrower cells, VASP's r²SCAN+rVV10 gave the changes in a copy's mean energy with coverage within 0.011 eV of this program's on average (2.4% of their mean size), and 0.05 eV at worst."], "search": "At each count the learned potential PET-MAD began 48 to 128 relaxations, of ordered and random arrangements and of changes to the lowest. Another learned potential also ranked the lowest, with short anneals. DFT relaxed up to 5 of each count, and a lower one may exist.", "reaction": "2 CH4(g) → CHC* + 3.5 H2(g)", "how_to_read": "A further copy's energy is the mean for those added since the row before. Structures have z from the clean slab's highest atom. Distances between copies leave out H. Only the last listed copy vibrates, with everything else still, and it needn't be a typical one.", "clean_face_in_rev-vdW-DF2": {"sides_Å": [[12.13, 0.0], [-0.21, 12.12]], "repeats_of_its_smallest_cell": 3, "work_function_eV": 4.21, "highest_atoms_Å": "Zr 9.42 6.63 -1.50; Zr 5.44 2.59 -1.50; Zr 1.26 10.68 -1.50; Zr 10.65 1.44 -1.50; Zr 6.47 9.53 -1.50; Zr 2.50 5.49 -1.50; Al 0.51 3.47 -1.13; Al 8.45 11.56 -1.13; Al 4.48 7.51 -1.12; Al 7.44 4.61 -1.13; Al 3.46 0.57 -1.13; Al 11.41 8.65 -1.13; Al 4.97 5.06 0.00; Al 1.00 1.02 0.00; Al 8.94 9.10 0.00; Al 6.94 7.06 0.00; Al 2.97 3.02 0.00; Al 10.91 11.10 0.00; Al 12.02 6.06 -0.31; Al 8.05 2.02 -0.31; Al 3.87 10.10 -0.31; Al 10.03 4.04 -0.31; Al 5.85 12.12 -0.31; Al 1.88 8.08 -0.31"}, "layers": [{"copies": 1, "per_nm²": 0.7, "each_further_copy_eV": {"rev-vdW-DF2": 3.06, "r²SCAN+rVV10": 3.44, "optB88-vdW": 3.01, "RPBE": 3.7, "range": "0.69 eV, 21% of their mean size (0.43 eV without RPBE)", "signs": "agree"}, "in_rev-vdW-DF2": {"copies_by_their_bonds": {"C to 2 Al; C to 3 Al and 1 Zr": 1}, "bonds_to_the_slab_Å": {"C–Al": "2.01 to 2.44", "C–Zr": "2.18"}, "mean_bader_charge_e": -2.71, "work_function_eV": 4.1, "largest_move_of_a_slab_atom_Å": 0.41, "the_last_copy's_wavenumbers_cm-1": "312 334 433 464 488 625 985 1054 2960", "structure_Å": "C 12.08 9.65 0.14; C 10.88 9.58 0.97; H 10.98 9.37 2.05"}}, {"copies": 4, "per_nm²": 2.7, "each_further_copy_eV": {"rev-vdW-DF2": 2.9, "r²SCAN+rVV10": 3.28, "optB88-vdW": 2.82, "RPBE": 3.6, "range": "0.78 eV, 25% of their mean size (0.46 eV without RPBE)", "signs": "agree"}, "mean_of_all_copies_eV": {"rev-vdW-DF2": 2.94, "r²SCAN+rVV10": 3.32, "optB88-vdW": 2.87, "RPBE": 3.62}, "in_rev-vdW-DF2": {"copies_by_their_bonds": {"C to 2 Al and 1 Zr (×2)": 2, "C to 1 Al and 1 Zr; C to 2 Al and 1 Zr": 1, "C to 1 Al and 1 Zr; C to 3 Al and 1 Zr": 1}, "bonds_to_the_slab_Å": {"C–Al": "1.99 to 2.47", "C–Zr": "2.30 to 2.63"}, "to_the_nearest_other_copy_Å": "3.40 to 3.50", "mean_bader_charge_e": -2.59, "work_function_eV": 4.22, "largest_move_of_a_slab_atom_Å": 0.73, "the_last_copy_is_bonded": "C to 1 Al and 1 Zr; C to 3 Al and 1 Zr", "the_last_copy's_wavenumbers_cm-1": "225 327 397 499 535 697 1099 1154 2933", "structure_Å": "C 7.01 9.12 0.69; C 6.06 10.18 0.86; H 5.28 10.08 1.65; C 4.95 1.13 0.23; C 4.47 2.26 0.90; H 4.99 2.59 1.82; C 1.71 6.20 0.59; C 2.67 5.18 0.91; H 3.40 5.41 1.72; C 8.67 0.48 0.12; C 9.86 0.18 0.83; H 10.03 0.65 1.82"}}, {"copies": 6, "per_nm²": 4.1, "each_further_copy_eV": {"rev-vdW-DF2": 2.97, "r²SCAN+rVV10": 3.36, "optB88-vdW": 2.87, "RPBE": 3.73, "range": "0.86 eV, 27% of their mean size (0.49 eV without RPBE)", "signs": "agree"}, "mean_of_all_copies_eV": {"rev-vdW-DF2": 2.95, "r²SCAN+rVV10": 3.33, "optB88-vdW": 2.87, "RPBE": 3.66}, "in_rev-vdW-DF2": {"copies_by_their_bonds": {"C to 2 Al and 1 Zr (×2)": 3, "C to 1 Al and 1 Zr; C to 2 Al and 1 Zr": 3}, "bonds_to_the_slab_Å": {"C–Al": "1.97 to 2.40", "C–Zr": "2.32 to 2.50"}, "to_the_nearest_other_copy_Å": "3.26", "mean_bader_charge_e": -2.52, "work_function_eV": 4.34, "largest_move_of_a_slab_atom_Å": 0.53, "the_last_copy_is_bonded": "C to 1 Al and 1 Zr; C to 2 Al and 1 Zr", "the_last_copy's_wavenumbers_cm-1": "241 342 410 505 532 743 1096 1253 2927", "structure_Å": "C 11.17 1.06 0.71; C 10.23 2.11 0.87; H 9.38 1.94 1.59; C 3.01 5.10 0.71; C 2.07 6.15 0.87; H 1.23 5.99 1.59; C 6.98 9.14 0.71; C 6.05 10.19 0.87; H 5.20 10.03 1.59; C 0.51 9.06 0.17; C 0.18 10.22 0.85; H 0.69 10.47 1.79; C 4.70 0.97 0.17; C 4.36 2.14 0.85; H 4.87 2.39 1.79; C 8.67 5.01 0.17; C 8.34 6.18 0.85; H 8.84 6.43 1.79"}}, {"copies": 8, "per_nm²": 5.4, "mean_of_all_copies_eV": {"rev-vdW-DF2": 2.94, "r²SCAN+rVV10": 3.31, "optB88-vdW": 2.85, "RPBE": 3.68}, "in_rev-vdW-DF2": {"copies_by_their_bonds": {"C to 2 Al and 1 Zr (×2)": 4, "C to 1 Al and 1 Zr; C to 3 Al and 1 Zr": 2, "C to 1 Al and 1 Zr; C to 2 Al and 1 Zr": 2}, "bonds_to_the_slab_Å": {"C–Al": "1.95 to 2.22", "C–Zr": "2.30 to 2.61"}, "to_the_nearest_other_copy_Å": "2.84 to 2.97", "mean_bader_charge_e": -2.6, "work_function_eV": 4.12, "largest_move_of_a_slab_atom_Å": 0.85, "the_last_copy_is_bonded": "C to 1 Al and 1 Zr; C to 2 Al and 1 Zr", "the_last_copy's_wavenumbers_cm-1": "260 336 382 540 559 787 1099 1287 2963", "structure_Å": "C 11.49 3.46 0.09; C 11.91 2.37 0.90; H 11.52 2.29 1.92; C 1.75 5.94 0.68; C 2.81 4.96 0.79; H 2.85 4.40 1.75; C 8.89 0.67 0.13; C 9.93 0.33 0.98; H 10.03 0.84 1.96; C 5.91 1.86 0.68; C 4.91 2.89 0.79; H 4.35 2.92 1.75; C 3.26 11.55 0.09; C 2.17 11.95 0.90; H 2.09 11.56 1.92; C 10.02 6.04 0.68; C 9.06 7.10 0.82; H 9.14 7.72 1.74; C 5.87 10.12 0.68; C 6.94 9.18 0.82; H 7.56 9.28 1.74; C 12.64 8.90 0.13; C 12.29 9.94 0.98; H 12.79 10.04 1.96"}}, {"copies": 10, "per_nm²": 6.8, "mean_of_all_copies_eV": {"rev-vdW-DF2": 3.06, "r²SCAN+rVV10": 3.4, "optB88-vdW": 2.96, "RPBE": 3.76}, "in_rev-vdW-DF2": {"copies_by_their_bonds": {"C to 2 Al and 1 Zr (×2)": 4, "C to 1 Al; C to 2 Al": 2, "C to 1 Al and 1 Zr; C to 3 Al and 1 Zr": 2, "C to 1 Al and 1 Zr; C to 2 Al and 1 Zr": 2}, "bonds_to_the_slab_Å": {"C–Al": "1.94 to 2.43", "C–Zr": "2.26 to 2.60"}, "to_the_nearest_other_copy_Å": "2.83 to 2.96", "mean_bader_charge_e": -2.31, "work_function_eV": 3.73, "largest_move_of_a_slab_atom_Å": 0.82, "the_last_copy_is_bonded": "C to 1 Al; C to 2 Al", "the_last_copy's_wavenumbers_cm-1": "87 145 245 340 372 636 682 1916 3329", "structure_Å": "C 3.21 8.49 1.81; C 4.02 9.04 2.56; H 4.70 9.47 3.27; C 10.09 6.13 0.64; C 9.10 7.15 0.81; H 9.17 7.76 1.73; C 5.96 10.20 0.64; C 6.99 9.22 0.81; H 7.60 9.30 1.73; C 5.80 1.78 0.65; C 4.86 2.86 0.83; H 4.92 3.42 1.79; C 1.68 5.83 0.65; C 2.77 4.91 0.83; H 3.34 4.98 1.79; C 11.44 3.45 0.07; C 11.92 2.37 0.87; H 11.55 2.27 1.90; C 3.26 11.50 0.07; C 2.17 11.96 0.87; H 2.08 11.59 1.90; C 8.90 0.68 0.12; C 9.95 0.34 0.97; H 10.04 0.84 1.95; C 0.53 8.91 0.12; C 0.17 9.95 0.97; H 0.66 10.06 1.95; C 8.44 3.35 1.81; C 8.96 4.18 2.56; H 9.38 4.88 3.27"}}, {"copies": 12, "per_nm²": 8.2, "mean_of_all_copies_eV": {"rev-vdW-DF2": 3.21, "r²SCAN+rVV10": 3.55, "optB88-vdW": 3.1, "RPBE": 3.87}, "in_rev-vdW-DF2": {"copies_by_their_bonds": {"C to 2 Al and 1 Zr (×2)": 4, "C to 1 Al; C to 2 Al": 3, "C to 1 Al and 1 Zr; C to 3 Al and 1 Zr": 2, "C to 1 Al and 1 Zr; C to 2 Al and 1 Zr": 2, "C to 1 Al": 1}, "bonds_to_the_slab_Å": {"C–Al": "1.91 to 2.38", "C–Zr": "2.20 to 2.62"}, "to_the_nearest_other_copy_Å": "2.88 to 3.39", "mean_bader_charge_e": -2.1, "work_function_eV": 3.74, "largest_move_of_a_slab_atom_Å": 1.39, "the_last_copy_is_bonded": "C to 2 Al and 1 Zr (×2)", "the_last_copy's_wavenumbers_cm-1": "293 366 435 526 608 678 1004 1071 2856", "structure_Å": "C 1.62 5.79 0.58; C 2.72 4.92 0.99; H 3.30 5.40 1.82; C 5.82 5.77 1.40; C 6.42 6.38 2.30; H 6.82 6.75 3.23; C 3.29 11.50 0.07; C 2.21 12.06 0.80; H 2.06 11.79 1.86; C 2.46 2.36 3.20; C 2.22 1.97 4.34; H 2.02 1.64 5.34; C 8.89 0.69 0.12; C 9.95 0.40 0.97; H 10.06 0.95 1.92; C 5.98 10.19 0.68; C 7.06 9.27 0.85; H 7.75 9.48 1.69; C 11.46 3.47 0.04; C 12.06 2.43 0.81; H 11.78 2.29 1.87; C 10.10 6.13 0.67; C 9.17 7.20 0.85; H 9.39 7.91 1.67; C 3.15 8.47 1.80; C 3.90 9.10 2.55; H 4.50 9.61 3.27; C 0.52 8.94 0.13; C 0.20 10.00 0.97; H 0.73 10.11 1.92; C 8.44 3.26 1.73; C 9.08 3.96 2.53; H 9.60 4.53 3.28; C 4.60 2.64 0.57; C 5.72 1.76 0.86; H 6.22 1.91 1.84"}}, {"copies": 16, "per_nm²": 10.9, "mean_of_all_copies_eV": {"rev-vdW-DF2": 3.42, "r²SCAN+rVV10": 3.77, "optB88-vdW": 3.29, "RPBE": 4.08}, "in_rev-vdW-DF2": {"copies_by_their_bonds": {"C to 2 Al and 1 Zr; C to 3 Al and 1 Zr": 6, "C to 1 Al; C to 2 Al": 4, "C to 2 Al": 2, "C to 1 Al": 2, "C to 2 Al; C to 3 Al and 1 Zr": 1, "C to 2 Al and 1 Zr (×2)": 1}, "bonds_to_the_slab_Å": {"C–Al": "1.94 to 2.53", "C–Zr": "2.20 to 2.66"}, "to_the_nearest_other_copy_Å": "2.82 to 3.32", "mean_bader_charge_e": -1.98, "work_function_eV": 3.32, "largest_move_of_a_slab_atom_Å": 1.65, "the_last_copy_is_bonded": "C to 2 Al", "the_last_copy's_wavenumbers_cm-1": "81 94 262 301 359 632 698 1961 3339", "structure_Å": "C 3.77 6.62 0.11; C 4.92 6.63 0.98; H 4.88 7.17 1.94; C 0.74 4.88 -0.01; C 1.86 4.23 0.69; H 2.08 4.74 1.65; C 3.67 9.30 1.83; C 4.51 9.96 2.44; H 5.22 10.56 2.99; C 0.87 8.81 -0.01; C 0.50 10.04 0.82; H 1.18 10.19 1.69; C 4.05 3.57 2.33; C 3.82 2.88 3.33; H 3.65 2.26 4.19; C 10.03 8.27 0.17; C 10.47 6.92 0.73; H 9.94 6.63 1.65; C 10.19 9.86 3.09; C 9.93 9.82 4.28; H 9.69 9.75 5.32; C 7.69 7.23 2.05; C 7.43 6.29 2.81; H 7.22 5.52 3.53; C 10.10 3.73 1.53; C 9.68 3.01 2.45; H 9.34 2.42 3.28; C 6.26 4.08 0.09; C 6.76 2.83 0.76; H 6.44 2.81 1.83; C 1.36 1.14 1.97; C 0.72 0.50 2.80; H 0.15 -0.09 3.51; C 4.02 1.18 0.16; C 3.32 -0.22 0.15; H 2.73 -0.40 1.06; C 6.16 11.11 0.13; C 7.35 10.35 0.42; H 8.04 10.81 1.15; C 6.33 0.59 2.81; C 6.72 0.42 3.96; H 7.06 0.25 4.96; C 9.28 0.59 0.16; C 10.42 -0.04 0.81; H 10.61 0.47 1.79; C 1.41 6.94 2.29; C 1.97 7.06 3.37; H 2.48 7.18 4.31"}}, {"copies": 17, "per_nm²": 11.6, "mean_of_all_copies_eV": {"rev-vdW-DF2": 3.43, "r²SCAN+rVV10": 3.76, "optB88-vdW": 3.3, "RPBE": 4.1}, "in_rev-vdW-DF2": {"copies_by_their_bonds": {"C to 2 Al and 1 Zr; C to 3 Al and 1 Zr": 4, "C to 1 Al; C to 2 Al": 4, "C to 1 Al": 3, "C to 3 Al; C to 3 Al and 1 Zr": 1, "C to 2 Al; C to 3 Al and 1 Zr": 1, "C to 2 Al": 1, "C to 2 Al and 1 Zr; C to 4 Al and 1 Zr": 1, "C to 1 Al and 1 Zr; C to 3 Al and 1 Zr": 1, "C to 2 Al and 1 Zr (×2)": 1}, "bonds_to_the_slab_Å": {"C–Al": "1.92 to 2.53", "C–Zr": "2.24 to 2.56"}, "to_the_nearest_other_copy_Å": "2.80 to 3.30", "mean_bader_charge_e": -2.03, "work_function_eV": 3.5, "largest_move_of_a_slab_atom_Å": 1.6, "the_last_copy_is_bonded": "C to 1 Al", "the_last_copy's_wavenumbers_cm-1": "69 104 228 314 379 638 659 2013 3352", "structure_Å": "C 6.37 4.22 0.10; C 6.82 2.99 0.83; H 6.36 2.93 1.83; C 6.29 0.74 2.82; C 6.67 0.64 3.97; H 6.99 0.54 4.99; C 0.98 5.22 0.12; C 2.09 4.48 0.80; H 2.31 4.88 1.81; C 4.06 1.59 0.16; C 3.82 0.19 0.55; H 3.04 -0.02 1.30; C 1.20 1.38 1.64; C 0.36 0.83 2.37; H -0.32 0.37 3.07; C 1.70 7.29 2.41; C 0.80 7.08 3.22; H 0.03 6.91 3.95; C 4.01 6.77 0.03; C 5.38 7.35 0.19; H 5.48 8.07 1.01; C 7.82 7.24 2.00; C 7.30 6.34 2.68; H 6.81 5.59 3.27; C 3.79 9.49 1.74; C 4.36 10.20 2.57; H 4.88 10.86 3.25; C 9.72 3.61 -0.87; C 11.11 3.12 -0.37; H 11.20 2.67 0.64; C 10.13 4.16 2.04; C 9.42 3.41 2.73; H 8.85 2.87 3.47; C 6.50 11.15 0.16; C 7.15 10.07 0.85; H 6.63 9.72 1.77; C 1.02 8.88 0.01; C 0.60 10.17 0.72; H 1.24 10.41 1.59; C 10.45 -0.16 0.30; C 9.29 0.65 0.50; H 8.55 0.19 1.19; C 10.23 8.29 0.11; C 10.58 6.98 0.80; H 10.00 6.79 1.72; C 10.27 10.00 2.95; C 10.02 9.95 4.14; H 9.78 9.90 5.19; C 4.56 4.50 2.60; C 4.60 4.18 3.78; H 4.61 3.90 4.81"}}, {"copies": 18, "per_nm²": 12.2, "mean_of_all_copies_eV": {"rev-vdW-DF2": 3.69, "r²SCAN+rVV10": 4.04, "optB88-vdW": 3.54, "RPBE": 4.32}, "in_rev-vdW-DF2": {"copies_by_their_bonds": {"C to 2 Al": 6, "C to 1 Al": 6, "C to 2 Al and 1 Zr; C to 4 Al and 1 Zr": 3, "C to 2 Al and 1 Zr (×2)": 3}, "bonds_to_the_slab_Å": {"C–Al": "1.96 to 2.48", "C–Zr": "2.20 to 2.46"}, "to_the_nearest_other_copy_Å": "2.82 to 3.14", "work_function_eV": 3.44, "largest_move_of_a_slab_atom_Å": 1.5, "the_last_copy_is_bonded": "C to 1 Al", "the_last_copy's_wavenumbers_cm-1": "68 142 252 301 369 635 647 2008 3345", "structure_Å": "C 4.33 5.60 -0.26; C 3.68 6.89 0.16; H 3.79 7.11 1.24; C 8.30 9.64 -0.26; C 7.65 10.94 0.16; H 7.76 11.16 1.24; C 12.48 1.56 -0.26; C 11.83 2.85 0.16; H 11.94 3.07 1.24; C 3.16 2.52 1.27; C 3.48 2.28 2.44; H 3.71 2.01 3.45; C 7.13 6.56 1.27; C 7.46 6.32 2.43; H 7.68 6.05 3.44; C 11.10 10.60 1.27; C 11.43 10.36 2.43; H 11.66 10.09 3.44; C 10.58 7.42 0.08; C 10.66 6.09 0.69; H 10.09 6.04 1.65; C 2.43 11.46 0.08; C 2.51 10.13 0.69; H 1.93 10.08 1.65; C 6.61 3.38 0.08; C 6.69 2.05 0.69; H 6.12 2.00 1.65; C 8.90 0.54 2.56; C 8.87 -0.17 3.56; H 8.86 -0.85 4.38; C 0.75 4.59 2.56; C 0.72 3.87 3.56; H 0.70 3.20 4.39; C 4.72 8.63 2.56; C 4.69 7.91 3.55; H 4.68 7.24 4.38; C 5.35 -0.38 2.01; C 4.77 -0.73 3.04; H 4.26 -1.04 3.93; C 9.32 3.66 2.01; C 8.75 3.32 3.04; H 8.24 3.00 3.93; C 1.17 7.70 2.01; C 0.59 7.36 3.04; H 0.08 7.04 3.93; C 9.26 8.57 2.82; C 9.03 8.38 4.01; H 8.80 8.22 5.04; C 1.10 12.62 2.82; C 0.87 12.43 4.01; H 0.64 12.26 5.04; C 5.28 4.53 2.82; C 5.06 4.34 4.01; H 4.82 4.18 5.04"}}], "denser_layers": "The search stopped once further copies bound over 3.5 eV more weakly than a lone one on PET-MAD. ", "unevenness": "In rev-vdW-DF2 these counts lie above patches of a thinner and a denser layer: 16 (0.50 eV a cell). Either the copies gather into islands, or the denser layer rebuilds the face, or the cell or the search missed a lower arrangement.", "whether_the_methods_agree_on_further_copies": {"margin_eV": 0.05, "on_each_member's_sign": {"agree": 3, "disagree": 0}, "on_each_pair's_order": {"agree": 1, "disagree": 0, "too_close_to_tell": 2}}, "doubts": ["Some of these results are doubtful; see the notes after them."], "notes_on_the_results": {"doubts": ["With 8, 10, 12, 16, 17, 18 in the cell, atoms of the slab move by up to 1.6 Å, which the listed structures don't show. So those energies include a lifting of atoms or a rebuilding of the face, which wasn't searched for itself. They can lie several eV a cell above the lowest, so no further copy's energy is listed between such a row and the next."]}, "run_times": ["a search for a fragment's layers with the learned potential PET-MAD (144 atoms): 4,560 s on 16 vCPUs (AMD EPYC).", "anneals by molecular dynamics, and relaxations with a learned potential, and not DFT, 9 runs (87 to 138 atoms): 97 to 129 s each on one shared H100.", "relaxations with a learned potential, and not DFT, 9 runs (87 to 138 atoms): 1 to 7 s each on one shared H100.", "rev-vdW-DF2 relaxation of a slab in our DFT code, 36 runs (84 to 138 atoms): 34 to 582 s each on 16 vCPUs (AMD EPYC, Intel Xeon).", "rev-vdW-DF2 single point on a slab in our DFT code, with a search for lower electronic states, 11 runs (84 to 138 atoms): 20 to 502 s each on 16 vCPUs (AMD EPYC, Intel Xeon).", "r²SCAN+rVV10 single point on a slab in our DFT code, with a search for lower electronic states, 10 runs (84 to 138 atoms): 112 to 306 s each on 16 vCPUs (AMD EPYC, Intel Xeon).", "optB88-vdW single point on a slab in our DFT code, with a search for lower electronic states, 10 runs (84 to 138 atoms): 46 to 116 s each on 16 vCPUs (AMD EPYC, Intel Xeon).", "RPBE single point on a slab in our DFT code, with a search for lower electronic states, 10 runs (84 to 138 atoms): 29 to 134 s each on 16 vCPUs (AMD EPYC, Intel Xeon).", "rev-vdW-DF2 force constants of an adsorbate by finite differences in our DFT code, 9 runs (87 to 138 atoms): 242 to 1,029 s each on 16 vCPUs (AMD EPYC, Intel Xeon)."]}